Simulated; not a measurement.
{"formula": "C6N3S2F4", "space_group": "C2/c", "property": "Bader charges", "method": {"name": "r²SCAN+rVV10, with Bader's analysis of the density", "program": "our DFT code", "known_error": "In our tests on over 100 crystals, our DFT code's and VASP's mean charges of an element differed by 0.01 e in the median, and by about 0.3 e at most, in perchlorates, where our DFT code's match a calculation with all the electrons."}, "notes": ["Sites are numbered by element in the order of the structure's list, and are given only where an element's atoms differ by 0.05 e or more.", "A Bader charge is not an oxidation state: in a salt it's usually smaller, and in an alloy it also counts how the atoms share the space.", "Our own script averages the atoms' charges, and gives any maximum of the density on a bond between two like atoms of a non-metal or metalloid to those atoms."], "caution": "The crystal's structure or ground state is in some doubt; see the notes after the results.", "values": {"mean_charges_e": {"C": 0.85, "N": -1.32, "S": 0.76, "F": -0.67}, "charges_of_unlike_sites_e": {"C1": 0.65, "C2": 1.26, "C3": 1.19, "C4": 0.06, "C5": 1.29, "C6": 0.67}, "mean_basin_volumes_Å3": {"C": 7.1, "N": 15.5, "S": 22.0, "F": 14.1}}, "structure": {"cell": {"a": 17.301, "b": 9.551, "c": 11.554, "beta": 127.46}, "sites": [["C", "8f", 0.0934, 0.1519, 0.4257], ["C", "8f", 0.0965, 0.0073, 0.4205], ["C", "8f", 0.1199, 0.3873, 0.3572], ["C", "8f", 0.1267, 0.2332, 0.3632], ["C", "8f", 0.1626, 0.0132, 0.3035], ["C", "8f", 0.1638, 0.1584, 0.3027], ["N", "8f", 0.1156, 0.4534, 0.252], ["N", "8f", 0.1176, 0.4538, 0.4567], ["N", "8f", 0.1296, 0.0612, 0.8604], ["S", "8f", 0.1086, 0.3776, 0.7551], ["S", "8f", 0.1096, 0.3772, 0.9397], ["F", "8f", 0.0537, 0.209, 0.4828], ["F", "8f", 0.0611, 0.0689, 0.9747], ["F", "8f", 0.1971, 0.0558, 0.7443], ["F", "8f", 0.2021, 0.2218, 0.2466]], "relaxed_in": "r²SCAN+rVV10", "starting_structure": "a measured one from the Crystallography Open Database"}, "ground_state": {"method": "r²SCAN+rVV10", "program": "our DFT code", "energy_above_hull_meV_per_atom": 305, "magnetic_order": "none"}, "notes_on_the_results": {"notes": ["The remaining notes are on the crystal's structure and ground state.", "In our tests on crystals of molecules, so narrow a gap in r²SCAN+rVV10 was typically 25 to 40% narrower than HSE06's, which may itself be too narrow."]}, "run_times": {"this_property": ["Our DFT code, r²SCAN+rVV10 single point with Bader charges (60 atoms, 60 k-points): 83 s on 16 vCPUs (Intel Xeon)."]}}